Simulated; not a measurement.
{"formula": "Cs2KMnF6", "space_group": "I4/mmm", "property": "the thermal expansion, the Grüneisen parameter, and the volume and bulk modulus when warm", "method": {"name": "quasi-harmonic phonons, starting from the crystal as relaxed in r²SCAN+U (U = 1.7 eV on Mn)", "program": "The DFT code; the learned potential PET-OMat", "settings": {"functional": "r2SCAN+U", "axes": false}, "run_in": "r²SCAN+U", "by_quantity": ["bulk modulus: r²SCAN+U, Reuss's bound at 300 K", "Grüneisen parameter: r²SCAN+U, quasi-harmonic to first order, at 300 K", "heat capacity: r²SCAN+U, quasi-harmonic to first order, at constant pressure, with the electrons' part, if any, at 300 K", "linear thermal expansion: r²SCAN+U, quasi-harmonic to first order, at 300 K; a mean over directions"], "in_general": "Phonons at a few wavevectors are calculated with the crystal pulled and pushed, after relaxing it in the chosen functional. Grüneisen's relation gives the expansion, at the volume of 0 K. Further anharmonicity and magnetic disorder are left out. For 50 simple crystals at 300 K, PBEsol and r²SCAN were typically 5–10% off measurement, and one time in ten a quarter off (Adachi, 2009; Corruccini and Gniewek, 1961; others). The DFT code gives the forces and stresses. Our own scripts take the compliance and the phonons by finite differences, and sum over the modes. Learned potentials, on structures that they relaxed, usually guide the choice of wavevectors and swelling.", "caveats": ["Learned potentials only chose its wavevectors and screened its stability.", "Here the full approximation takes each frequency as a straight line in the strain. In our test on seven cubic crystals, a fifth to a third of its rise over the first-order value came from that simplification.", "This first-order formula was chosen here over the full quasi-harmonic one because it matched measured expansions better, and this crystal may have been among those compared."]}, "caution": "Some of these results are doubtful; see the notes after them.", "structure": {"cell": {"a": 6.293, "c": 9.332}, "sites": [["Cs", "4d", 0, 0.5, 0.25], ["K", "2a", 0, 0, 0], ["Mn", "2b", 0, 0, 0.5], ["F", "4e", 0, 0, 0.2743], ["F", "8h", 0.2893, 0.2893, 0]], "relaxed_in": "r²SCAN+U (U = 1.7 eV on Mn)", "starting_structure": "a calculated one from the Materials Project"}, "values": {"mean_linear_thermal_expansion_at_300_K_by_r²SCAN+U_in_10⁻⁶/K": 27.5, "mean_linear_thermal_expansion_from_300_to_1000_K_by_r²SCAN+U_in_10⁻⁶/K": null, "mean_Grüneisen_parameter_at_300_K_by_r²SCAN+U": 1.54, "thermal_pressure_coefficient_at_300_K_by_r²SCAN+U_in_MPa/K": 3.09, "Reuss_bulk_modulus_at_300_K_by_r²SCAN+U_in_GPa": "33.8 (and 39.1 at 0 K without vibrations)", "heat_capacity_at_constant_pressure_at_300_K_by_r²SCAN+U_in_J/(K·mol_of_atoms)": 23.4, "volume_at_300_K_with_vibrations_by_r²SCAN+U_in_Å³_per_atom": "19.0 (and 18.48 without them)", "mean_linear_thermal_expansion_at_300_K_in_the_full_quasi-harmonic_approximation_by_r²SCAN+U_in_10⁻⁶/K": null, "share_of_the_positive_part_of_the_expansion_at_300_K_that_modes_with_a_negative_Grüneisen_parameter_cancel_by_r²SCAN+U_in_%": 0}, "notes_on_the_results": {"notes": ["Thermal expansion, quasi-harmonic to first order, in the DFT code with r²SCAN+U. The phonons are frozen waves at one special wavevector, in a supercell of 20 atoms, with the crystal pulled and pushed by up to 0.8%. The wavevectors were chosen by the learned potential PET-OMat, which gives 32.4 × 10⁻⁶/K for the mean coefficient, on a structure that the potential relaxed and DFT didn't. In our tests such a set typically missed a denser one's mean coefficient by 1%, and one time in ten by 4%.", "At 300 K the mean linear coefficient is 27.5 × 10⁻⁶/K. The mean coefficient is 21.2 at 100 K, 26.0 at 200 K, 28.2 at 400 K and 28.5 at 500 K. By 700 K its mean length has changed by over 1.7%, beyond which this first-order theory isn't trusted. At face value, and if the crystal stays solid, it gives 28.9 at 700 K, 29.0 at 1000 K, 29.1 at 1300 K and an average of 28.7 from 300 to 1000 K, which isn't counted as a result. The modes and the stiffness are kept as at 0 K, so a real crystal's coefficient usually rises further when hot.", "At 300 K the coefficient is the mean Grüneisen parameter, 1.54, times the heat capacity, 2.01 J/(K cm³), over three times the bulk modulus, 37.4 GPa by Reuss's bound, all at the volume that zero-point motion gives at 0 K. The first two multiply to the thermal pressure coefficient, by which the pressure rises at fixed volume: 3.09 MPa/K. The full quasi-harmonic approximation, which lets the crystal soften as it swells, gives 34.1 × 10⁻⁶/K, which differs by over 15%, and so isn't counted as a result. In our test on alkali halides it was, in PBEsol, 30 to 60% above measurement, and in r²SCAN 10 to 25%, while the first-order value was within 10% in both. Here the full approximation takes each frequency as a straight line in the strain. In our test on seven cubic crystals, a fifth to a third of its rise over the first-order value came from that simplification.", "The lowest third of the modes, at 68 cm⁻¹ on average and with 58% of their kinetic energy on Cs, have a Grüneisen parameter of 2.30, and add 15.0 × 10⁻⁶/K to the mean coefficient. For the middle third (161 cm⁻¹, 63% on F) those are 1.39 and 8.7, and for the highest (369 cm⁻¹, 79% on F) 0.75 and 3.8. In our test, a finer set of wavevectors typically moved such a parameter by under 0.1, but by up to 0.4, and a frequency by up to 6%. No mode at these wavevectors has a negative Grüneisen parameter.", "Zero-point motion changes the static crystal's volume by +0.89%, and warming to 300 K by a further +1.91%, which makes 19.00 Å³ per atom. That takes the bulk modulus from the static crystal's 39.1 GPa to 33.8. The heat capacity at 300 K is 22.5 J/(K·mol of atoms) at constant volume, and 23.4 at constant pressure.", "The calculated modes' frequencies follow, in cm⁻¹ at the volume of 0 K, with each one's Grüneisen parameter under an even pressure in brackets. At q = (1/2, 0, 1/2): 51 (1.91), 53 (2.01), 53 (1.80), 55 (2.65), 62 (2.67), 65 (2.55), 72 (1.81), 84 (2.27), 91 (2.04), 97 (3.29), 98 (3.02), 121 (1.81), 151 (1.72), 151 (1.82), 155 (0.70), 158 (2.20), 168 (0.79), 175 (0.62), 205 (0.54), 225 (0.51), 269 (0.29), 272 (0.34), 276 (0.26), 277 (0.65), 290 (0.36), 317 (1.91), 344 (1.81), 527 (0.71), 539 (0.61), 577 (0.57). Here q is in the reciprocal axes of the conventional cell.", "In DFT the crystal is stable at the wavevectors that were calculated, near the volume that zero-point motion gives it, and hasn't been tested elsewhere. It is stable throughout the zone in the learned potential PET-OMat, on a structure that the potential relaxed and DFT didn't. Left out are defects, melting and other changes of phase, and any anharmonicity beyond the modes' shift with strain. The spins keep their order at 0 K, so what its loss does to the volume, which makes Invar and other magnets shrink, is left out too."], "on_the_method": {"caveats": ["The wavevectors were chosen by the learned potential PET-OMat, which gives 32.4 × 10⁻⁶/K for the mean coefficient, on a structure that the potential relaxed and DFT didn't. In our tests such a set typically missed a denser one's mean coefficient by 1%, and one time in ten by 4%.", "The full quasi-harmonic approximation, which lets the crystal soften as it swells and here, as a simplification, takes each frequency as a straight line in the strain, gives 34.1 × 10⁻⁶/K, which differs by over 15%, and so isn't counted as a result. In our test on alkali halides it was, in PBEsol, 30 to 60% above measurement, and in r²SCAN 10 to 25%, while the first-order value was within 10% in both.", "For the middle third (161 cm⁻¹, 63% on F) those are 1.39 and 8.7, and for the highest (369 cm⁻¹, 79% on F) 0.75 and 3.8. In our test, a finer set of wavevectors typically moved such a parameter by under 0.1, but by up to 0.4, and a frequency by up to 6%."]}}, "run_times": {"this_calculation": ["The learned potential PET-OMat, relaxation, and quasi-harmonic phonons in supercells (10-atom unit cell): 33 s on 4 vCPUs (AMD EPYC).", "r²SCAN+U single point, 12 runs (10 atoms, 5×5×5 k-mesh, spin-polarised): 7 to 10 s each on 4 vCPUs (AMD EPYC), summing to 97 s.", "r²SCAN+U single point, 18 runs (20 atoms, 75 k-points, spin-polarised, 528 eV cutoff): 21 to 58 s each on 16 vCPUs, summing to 11 min.", "Together these used 3.0 vCPU-hours."]}}